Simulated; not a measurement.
{"formula": "VMnRuZn", "space_group": "F-43m", "property": "Mössbauer parameters", "of": {"nucleus": "99Ru"}, "method": {"name": "r²SCAN", "program": "dft", "known_error": "In our tests its isomer shifts missed 11 measured ones by 0.06 mm/s on average, of a range of 1.9."}, "notes": ["The parameters are for atoms at rest. Velocities are for the γ ray of 89.4 keV.", "The hyperfine field rests on the calculated magnetic order, leaves out its orbital and dipolar parts, which can be as large, and isn't given as a value. In our tests on two oxides, with parallel spins, it was 0.9 and 2.9 times the measured one.", "The isomer shift is against Ru metal, from the density at the nucleus by a straight line that is fitted to the measured shifts of 11 sites. Four of those are complex ions, which we calculated in salts of our own choice.", "The remaining notes are on the crystal's structure and ground state.", "r²SCAN can give a metal moments that are too large, or that the real one lacks, and can choose the wrong order."], "values": {"sites": {"Ru": {"isomer_shift_mm_per_s": -0.2, "quadrupole_coupling_mm_per_s": 0, "contact_hyperfine_field_T": null}}}, "structure": {"cell": {"a": 5.978}, "sites": [["V", "4a", 0, 0, 0], ["Mn", "4c", 0.25, 0.25, 0.25], ["Ru", "4d", 0.75, 0.75, 0.75], ["Zn", "4b", 0.5, 0.5, 0.5]], "relaxed_in": "r²SCAN", "starting_structure": "a calculated one from the Open Quantum Materials Database"}, "ground_state": {"method": "r²SCAN", "program": "dft", "energy_above_hull_meV_per_atom": 65, "magnetic_order": "ferrimagnetic"}, "notes_on_the_results": {"notes": ["At Ru the calculation gives a contact hyperfine field of −27.1 T, counted as positive along the crystal's net spin moment.", "By Löwdin's projections, Ru's d orbitals hold 7.66 electrons. These counts move charge from anions to cations, so they compare only between sites with like neighbours, and to about 0.03 electron."]}, "run_times": {"this_property": ["r²SCAN single point with electric field gradients (4 atoms, 27×27×27 k-mesh, spin-polarised): 35 s on 16 vCPUs (AMD EPYC).", "r²SCAN single point with electric field gradients (4 atoms, 19×19×19 k-mesh, spin-polarised): 2.2 min on 4 vCPUs (Intel Xeon).", "r²SCAN single point (4 atoms, 16×16×16 k-mesh, spin-polarised): 1.7 min on 4 vCPUs (Intel Xeon).", "Together these used 25 vCPU-minutes."]}}